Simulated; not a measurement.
{"formula": "AlSe", "space_group": "P-6m2", "property": "relaxed structure and formation energy", "method": {"name": "r²SCAN+rVV10", "program": "dft", "known_error": "On layered crystals in our tests, it missed measured formation enthalpies by 0.08 eV per atom and volumes by 1.9% on average. Its competing phases and elements may have used any of our builds. Put on one zero, their energies agreed within 0.13 meV per atom in nine of ten, but about one magnetic run in fifty ended in another state."}, "notes": ["The hull is built from a list of measured and predicted phases of these elements, in the same method. Most of those were relaxed by a learned potential and then loosely by DFT, which in a few left the potential's cell as it was.", "A label such as Al1 counts that element's sites, in the structure's order.", "The formation energy is relative to fcc Al and trigonal Se.", "The gap in r²SCAN+rVV10 is typically 20 to 30% too narrow, by our tests."], "structure": {"cell": {"a": 3.747, "c": 16.442}, "sites": [["Al", "2g", 0, 0, 0.0784], ["Al", "2h", "1/3", "2/3", 0.4216], ["Se", "2g", 0, 0, 0.352], ["Se", "2i", "2/3", "1/3", 0.148]], "relaxed_in": "r²SCAN+rVV10", "before_relaxation": {"source": "a calculated one from the Alexandria database", "space_group": "P-6m2", "cell": {"a": 3.777, "c": 18.307}, "sites": [["Al", "2g", 0, 0, 0.0706], ["Al", "2h", "1/3", "2/3", 0.4294], ["Se", "2g", 0, 0, 0.3657], ["Se", "2i", "2/3", "1/3", 0.1343]]}}, "values": {"formation_energy_eV_per_atom": -0.819, "energy_above_hull_meV_per_atom": 11, "cohesive_energy_eV_per_atom": 4.04, "band_gap_eV": 1.52, "gap_is_direct": false, "least_direct_gap_eV": 2.63, "density_g_per_cm3": 3.52, "volume_Å3_per_atom": 24.99, "magnetic_order": "none", "dimensions_of_bonding": 2, "is_polar": false, "nearest_neighbours_Å": {"Al–Se": 2.45}, "neighbours": {"Al1": "3 Se at 2.45 Å and 1 Al at 2.58 Å [AlSe₃, with angles of 100°]", "Al2": "3 Se at 2.45 Å and 1 Al at 2.58 Å [AlSe₃, with angles of 100°]", "Se1": "3 Al at 2.45 Å", "Se2": "3 Al at 2.45 Å"}, "lowest_mixture_of_other_formulas": [{"formula": "Al2Se3", "space_group": "Pnma", "share_of_atoms": 0.833, "formation_energy_eV_per_atom": -0.996, "structure_is_by_analogy": true}, {"formula": "Al", "share_of_atoms": 0.167}], "energy_above_that_mixture_meV_per_atom": 11}, "notes_on_the_results": {"notes": ["DFT reaches this structure both by itself and after a learned potential has taken the relaxation's first steps. No distortion of lower symmetry was looked for, except any that an order of spins or orbitals brings, so the crystal may be unstable against one.", "Through its 3 Se, each Al shares corners with 6 Al (Al–Se–Al 100°).", "The strongest bonds, judged by their lengths, form layers, and the shortest contact between those is Se–Se at 3.99 Å.", "The Al₂Se₃ in the mixture lies 5 meV per atom below a measured form, which is in space group Cc (COD 2310488).", "Another structure of this formula, one built by analogy with a form of GaSe, in space group R3m, is level with the crystal, and has nearly the same volume.", "No moments survive from a start with parallel spins.", "The band gap is indirect, from Γ to M. The least direct gap lies at Γ."]}, "run_times": {"relaxation_and_ground_state": ["The learned potential PET-MAD, first guess at the structure, which DFT may not use (8 atoms): 19 s on 4 vCPUs (AMD EPYC).", "r²SCAN+rVV10 single point, 2 runs (8 atoms, 72 k-points, spin-polarised): 12 to 14 s each on 4 vCPUs (AMD EPYC).", "r²SCAN+rVV10 relaxation, 3 runs (8 atoms): from 13 s (54 k-points, 5 steps) to 17 s (72 k-points, 7 steps) on 4 vCPUs (AMD EPYC), summing to 45 s.", "r²SCAN+rVV10 relaxation (8 atoms, 300 k-points, 5 steps): 9 s on 16 vCPUs (AMD EPYC).", "r²SCAN+rVV10 single point with band energies, 2 runs (8 atoms, 72 k-points): 11 s (bands at 22 k-points) and 17 s (bands at 56 k-points) on 4 vCPUs (AMD EPYC).", "Together these used 10 vCPU-minutes."]}}